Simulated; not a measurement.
{"material": "amorphous In₅₂Sn₃₆Ge₁₂ oxide", "nominal_atomic_percent": {"Ge": 4.38, "In": 18.98, "O": 63.5, "Sn": 13.14}, "how_its_cells_were_made": "The learned potential PET-MAD-S 1.6 cooled 6 melts of about 99 atoms (starting temperature 3500 to 4100 K) at 78 to 91 K/ps, with its pressure corrected to DFT's, to 45% of their starting temperature, and then to 300 K in a few ps. VASP, in r²SCAN+rVV10 without spin, then relaxed each glass's atoms and volume at 0 K. Springs kept the hot anions from pairing. So fast a quench leaves more disorder than a real glass has, and the composition may really crystallise or unmix.", "cell": "Number 1 of 6. One cell's values scatter about the glass's.", "atoms_in_the_cell": {"Ge": 4, "In": 18, "O": 61, "Sn": 13}, "structure": {"method": "A learned potential's quench, last relaxed in r²SCAN+rVV10 by our DFT code.", "cubic_cell_side_angstrom": 10.684, "positions_angstrom": {"Ge": [[7.71, 6.02, 0.68], [2.53, 4.14, 7.28], [1.85, 8.52, 6.41], [1.3, 0.19, 4.2]], "In": [[1.0, 6.14, 4.3], [6.09, 4.12, 6.13], [0.14, 4.67, 1.43], [8.01, 10.13, 9.41], [7.54, 3.59, 3.21], [7.56, 2.84, 9.07], [10.56, 6.78, 9.73], [7.68, 1.45, 6.18], [3.98, 1.5, 7.44], [6.81, 9.14, 1.79], [4.05, 8.53, 3.57], [6.94, 6.89, 4.3], [9.97, 8.34, 2.03], [3.3, 4.22, 4.12], [9.88, 1.4, 1.1], [1.95, 2.29, 10.0], [2.97, 10.53, 1.4], [0.16, 0.9, 7.12]], "O": [[9.23, 2.38, 7.35], [7.37, 10.52, 7.46], [0.59, 1.31, 2.88], [8.17, 7.68, 0.99], [9.24, 5.38, 0.05], [5.12, 10.28, 2.5], [5.87, 3.51, 10.12], [1.0, 1.69, 5.33], [2.86, 8.42, 1.85], [6.63, 6.1, 9.95], [6.46, 2.07, 2.14], [3.64, 1.62, 0.46], [10.55, 6.44, 2.61], [9.55, 10.04, 6.09], [9.42, 3.27, 2.4], [8.03, 4.66, 7.94], [8.35, 8.34, 3.61], [10.02, 10.62, 8.85], [10.22, 4.44, 5.22], [4.18, 7.0, 10.2], [6.43, 2.55, 4.77], [4.12, 2.65, 3.08], [6.95, 10.52, 4.75], [3.15, 5.61, 8.1], [1.09, 0.46, 0.44], [1.42, 5.84, 0.16], [8.74, 10.36, 1.99], [1.9, 0.86, 8.38], [2.87, 10.56, 3.51], [0.95, 3.55, 7.79], [2.97, 9.56, 10.15], [0.27, 3.02, 0.15], [8.71, 8.05, 8.8], [6.92, 5.07, 1.87], [10.27, 6.18, 7.79], [1.68, 10.18, 5.92], [2.76, 7.71, 5.03], [6.22, 2.46, 7.46], [4.63, 0.44, 5.61], [5.36, 8.09, 5.4], [8.23, 1.38, 10.35], [5.94, 8.15, 8.01], [5.57, 5.59, 7.6], [0.18, 8.51, 0.11], [6.25, 9.51, 10.47], [7.52, 4.97, 4.79], [3.33, 8.23, 7.44], [0.81, 8.57, 7.98], [2.26, 5.26, 5.81], [3.59, 3.16, 6.18], [4.76, 10.45, 8.15], [9.0, 1.58, 4.5], [7.96, 7.27, 6.32], [1.29, 4.09, 3.26], [2.96, 6.03, 3.04], [0.14, 9.58, 3.67], [3.9, 4.65, 0.67], [4.87, 5.43, 5.01], [0.4, 7.63, 5.68], [5.72, 7.58, 2.72], [3.42, 3.23, 8.75]], "Sn": [[5.35, 1.11, 3.81], [3.01, 6.55, 1.14], [4.66, 5.07, 9.47], [9.65, 8.18, 6.95], [1.07, 9.88, 9.56], [4.94, 2.94, 1.16], [4.03, 6.64, 6.38], [8.91, 10.21, 4.12], [4.63, 8.84, 9.37], [9.88, 4.34, 7.14], [10.61, 2.82, 4.04], [5.8, 9.68, 6.54], [7.31, 6.64, 8.13]]}}, "density": {"method": "The volume that VASP's r²SCAN+rVV10 gave after the learned potential's quench.", "known_error": "It was 4% from the measured density (root mean square) in 45 oxide glasses and dense films.", "g_per_cm3": 6.64}, "thermal_conductivity": {"method": "Calculated by the harmonic theory of Allen and Feldman, in r²SCAN+rVV10 without spin, by our plane-wave PAW DFT code. That relaxed the cell's atoms again at its volume, to 0.003 eV/Å, and found its force constants by perturbation theory, at 500 eV and Γ. They were interpolated to 4×4×4 wavevectors, with the long-ranged forces of the Born charges. A mode's diffusivity sums its couplings to the others by the heat flux, and we gave that sum's delta function a Gaussian's standard deviation of 1.1 meV, which is four spacings of the lower half of the modes. The modes have Bose–Einstein statistics, and the structure is frozen at every temperature. Anharmonicity, the long free paths of sound waves, any electrons' heat and a film's interfaces are left out.", "known_error": "It usually reads low, and it failed its check on films. For about 55 bulk oxide glasses at room temperature, it gave a median 0.8 of the measured value, and 0.65 to 1.1 for eight in ten. About a quarter of those were measured as diffusivities, which we multiplied by our own heat capacities. For 19 oxide and nitride films the median was 0.8 too, but that range was 0.5 to 1.6, and it predicted the changes between one laboratory's films no better than assuming none. In–Zn and In–Ga–Zn oxides read 0.45 to 0.75, and no oxide of Hf or Zr could be checked. Other temperatures are nearly unchecked, and the cold values can be much lower still, as Si₃N₄'s was at 100 K.", "at_300_k_w_per_m_k": 0.781, "along_x_y_and_z_at_300_k_w_per_m_k": [0.739, 0.804, 0.8], "by_temperature_w_per_m_k": {"100 K": 0.429, "150 K": 0.569, "200 K": 0.666, "250 K": 0.734, "300 K": 0.781, "400 K": 0.839, "500 K": 0.87, "600 K": 0.889}}, "dielectric_response": {"method": "Perturbation theory in r²SCAN+rVV10 by our DFT code, on a shifted 2×2×2 mesh, with the ions' part from the harmonic modes at Γ. One soft mode can dominate that part in a cell.", "known_error": "These weren't themselves checked against measurements. In 356 oxide cells both constants were a median 2% above those of a method in VASP, whose static constant erred by about 25% against measured oxides. That one was 1.6 to 1.8 times too high for five of nine films with much La or Zr, and only 0.4 to 0.6 of the four highest measured constants, those of Nb₂O₅, SrTa₂O₆, LaLuO₃ and a bismuth borate.", "electronic_dielectric_constant": 4.29, "static_dielectric_constant": 17.1, "mean_born_charges_e": {"Ge": 3.57, "In": 3.35, "O": -2.09, "Sn": 4.08}}, "run_times": ["r²SCAN+rVV10 relaxation, perturbation theory with a field and Allen–Feldman sums in our DFT code (96 atoms): 606 s on 16 vCPUs (AMD EPYC)."]}